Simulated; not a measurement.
{"formula": "PuP2O6F2", "space_group": "C2/m", "property": "refractive index and optical absorption", "method": {"name": "r²SCAN+rVV10 by independent particles, moved to HSE06's gap, without excitons, local fields, phonons or spin–orbit coupling", "program": "dft", "known_error": "We have no test on magnets, and in our tests on 54 other crystals with direct gaps over 1.2 eV, it missed the refractive index measured below the gap by 3% on average."}, "notes": ["Spin–orbit coupling, which is left out, splits a partly filled f shell, and may change the gap and this spectrum markedly.", "The onsets share the error of HSE06's gap. We have no test on such magnets, and in our tests on four magnetic dioxides of actinides HSE06 missed the measured gap by 0.3 eV on average.", "Coordinates of k are in the reciprocal axes of the conventional cell.", "The remaining notes are on the crystal's structure and ground state.", "A partly filled 5f shell has several states in r²SCAN, and a calculation can end in one that is up to 0.1 eV per atom above the lowest, with another gap and another ranking of the magnetic orders. An order of the 5f electrons can distort a crystal far more here than it really does: in our tests it strained a cubic one by 3.5%.", "r²SCAN puts the filled 5f levels of plutonium too high and the empty ones too low, so the real gap may be much wider than r²SCAN's, as it was by 1.5 to 2 eV in our tests of three dioxides.", "r²SCAN+rVV10 can choose the wrong magnetic order, or give one to a crystal that really has none."], "caution": "Some of these results are doubtful; see the notes after them.", "structure": {"cell": {"a": 9.75, "b": 5.784, "c": 5.453, "beta": 91.52}, "sites": [["Pu", "2a", 0, 0, 0], ["P", "4i", 0.3422, 0, 0.708], ["O", "4i", 0.2031, 0, 0.8246], ["O", "8j", 0.0764, 0.2815, 0.2431], ["F", "4i", 0.3132, 0, 0.4265]], "relaxed_in": "r²SCAN+rVV10", "starting_structure": "a calculated one, made by putting other elements into a structure from the Materials Project or the Crystallography Open Database and relaxing it with the learned potential PET-OMat"}, "values": {"refractive_index_at_long_wavelengths": 1.66, "electronic_permittivity": 2.77, "refractive_index_at_589_nm": 1.69, "refractive_index_at_589_nm_by_polarisation": {"nearly perpendicular to the ab plane": 1.6, "along b": 1.73, "at 9° from a": 1.74}, "birefringence_at_long_wavelengths": 0.115, "birefringence_at_589_nm": 0.138, "abbe_number": 31, "onset_of_direct_absorption_at_1_per_μm_eV": 3.46, "onset_above_band_gap_eV": 0.47, "onset_of_direct_absorption_at_10_per_μm_eV": 4.71, "direct_absorption_at_589_nm_per_μm": 0, "efficiency_of_an_ideal_solar_cell_0.5_μm_thick_by_direct_absorption_percent": 1.2}, "ground_state": {"method": "r²SCAN+rVV10", "program": "dft", "energy_above_hull_meV_per_atom": 0, "magnetic_order": "ferromagnetic", "kind_of_order_is_decided_in_this_method": false}, "notes_on_the_results": {"notes": ["Every transition is moved up by 1.87 eV, which makes the least direct gap 3.20 eV, as in HSE06. The band gap in HSE06 is 3.00 eV, and without phonons nothing is absorbed between the two.", "The transition across r²SCAN+rVV10's least direct gap, at the zone-boundary point k = (0, 0, 0.5), is forbidden or nearly so: its Kane energy 2|p|²/m is under 0.01 eV. No transition at that point up to 3.0 eV higher has a mean Kane energy of 1 eV.", "Some polarisation reaches 1 per μm at 3.45 eV, and at 4.43 eV all of them do, a spread of 0.98 eV. The first polarisation lies along b and the last at 13° from c, 90° apart. In between, the strongest absorption falls back to 1.2 per μm, at 4.13 eV.", "Up to 10 eV, the mean ε₂, smoothed by 0.1 eV, has peaks of 0.47 at 3.8 eV, 0.56 at 4.7 eV, 1.0 at 6.6 eV and 1.8 at 8.4 eV.", "Sunlight (AM1.5G) offers 1.9 mA/cm² above the band gap of 3.00 eV, of which a film 500 nm thick on a mirror, with no reflection at its front, absorbs 0.5 by direct transitions. With only the radiative loss of a perfect absorber with that gap, a film's efficiency would be 1.2%. That is as uncertain as the absorption near the edge.", "The shift exceeds the gap that it corrects, so the strength of the absorption near the edge is uncertain. Where that absorption is strong, the index is uncertain too, even at long wavelengths. In a magnet one shift for all transitions is crude, and those within an ion's own shell, which colour many such crystals, are missing. Local fields would lower the index and the absorption most for light polarised perpendicular to its layers. In our tests on four layered semiconductors, that index less the one within the layers was 0.2 to 0.6 too high, so a large birefringence may be half the real one, and a small one many times too small or of the wrong sign. With Pu, spin–orbit coupling could lower the edge by anything from almost nothing to about 1.2 eV, and no value from this spectrum is corrected for that. If p, d or f levels of Pu form a band edge, spin–orbit coupling mixes them, which can brighten a weak or forbidden transition, though not one that parity forbids, and can shrink the spread between polarisations. r²SCAN+rVV10 misplaces the f levels of Pu, so the transitions from or to them are unreliable.", "The remaining notes are on the crystal's structure and ground state.", "The crystal's relaxation began in space group P-3m1 with 11 atoms in the primitive cell, and didn't keep that symmetry.", "The ground state's moments on plutonium are the spins alone, without the orbital moments that spin–orbit coupling brings. The real moments on plutonium, and their order, may be quite different, or they may vanish.", "The magnetic order is undecided, since an order that lay near or below parallel spins in rougher runs has no final run on this structure."]}, "run_times": {"this_property": ["HSE06 single point with band energies, 2 runs (11 atoms, 50 k-points, bands at 5 k-points, spin-polarised): 4.0 to 4.7 min each on 16 vCPUs (AMD EPYC).", "PBEsol+U single point, 2 runs (11 atoms, 18 k-points, spin-polarised): 7 to 8 s each on 4 vCPUs (AMD EPYC).", "PBEsol+U search for the lowest filling of the orbitals (11 atoms, 18 k-points, spin-polarised, light settings): 18 s on 4 vCPUs (AMD EPYC).", "r²SCAN+rVV10 single point with independent-particle optics, 2 runs (11 atoms, 240 k-points, spin-polarised): 96 s (1 k-point for the optics, 27 empty bands) and 2.1 min (46 empty bands, k·p interpolation between the k-points) on 16 vCPUs.", "Together these used 3.3 vCPU-hours."]}}